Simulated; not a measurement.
{"material": "amorphous Ge₃₄Te₄₂Se₂₄", "family": "selector and phase-change alloys", "design": {"base": "Te", "second": "Ge", "second_percent": 34, "third": "Se", "third_percent": 24, "fourth": null, "fourth_percent": 0}, "nominal_atomic_percent": {"Ge": 34.0, "Se": 24.0, "Te": 42.0}, "method": "One cell of this glass, which learned potentials quenched from the melt and DFT then relaxed. One cell's values scatter about the glass's. The melts were cooled under a load, which was chosen to bring six trial glasses near their measured densities. So fast a quench leaves more disorder than a real glass has, and the composition may really crystallise or unmix. VASP then calculated the cells in r²SCAN+rVV10 at one k-point, without spin. A cell counts as relaxed if no force is over 0.15 eV/Å. A learned potential proposes how the ions follow a strain or a field, and directions in which it slides are pinned. That can leave one cell's modulus a fifth too high. The moduli are Voigt's averages, an upper bound. Neighbours are counted within 0.4 Å of the sum of their covalent radii but not across four-membered rings, and their means are over the atoms. The mean bond length averages each kind of bond's median. The formation energy is from the elements' crystals and molecules, whose runs had their own cutoff and k-meshes, with no correction. The electrons' responses are plain r²SCAN's. The spectrum is of independent electrons on a finer mesh, with the empty bands raised by HSE06's shift. Tauc's line is fitted where α is 100,000 to 400,000 per cm. The index is at 1550 nm, from that spectrum alone. The index leaves out the defects' absorption, below the Tauc gap or under 0.25 eV in r²SCAN. A nearly gapless cell's index can be a fifth from the others'.", "check_against_measurements": {"summary": "Against measurements on chalcogenide films and glasses, this method's mean error, and its root-mean-square error in a change, were: density 3% low and 4% (32 cases, and 1 with no value); Young's modulus 14% low and 20% (32 cases); index 7% high and 11% (18 cases); dielectric constant κ 4% high and 24% (8 cases, and 2 with no value); Tauc gap 22% low and 29% (27 cases). Over amorphous materials of all sorts, they were 1% high and 2% for 50 bond lengths, and 1% high and 13% for 53 coordination numbers. Between like materials the Tauc gap did no better than predicting no change. There were too few cases to judge dielectric constant κ. No formation energy or thermal conductivity was compared.", "properties": {"density": {"bar": "met", "least_change_taken_as_resolved": "10%"}, "Young's modulus": {"bar": "missed, with an error in a change of 20%, against a bar of 13% and 44% for predicting no change", "least_change_taken_as_resolved": "22%"}, "refractive index": {"bar": "missed, with an error in a change of 11%, against a bar of 3.5% and 22% for predicting no change", "least_change_taken_as_resolved": "13%"}, "mean bond length": {"bar": "missed, with an error in a change of 2.7% among films, against a bar of 2% and 22% for predicting no change", "least_change_taken_as_resolved": "4%"}, "mean coordination number": {"bar": "missed, with an error in a change of 13% (15% among films), against a bar of 10% and 69% for predicting no change", "least_change_taken_as_resolved": "17%"}}, "failed": {"Tauc gap, between like materials": "an error in a change of 29%, against a bar of 9% and 24% for predicting no change"}}, "atoms_in_the_cell": {"Ge": 34, "Se": 24, "Te": 42}, "density_g_per_cm3": 5.076, "youngs_modulus_gpa": 20.867, "mean_coordination": 2.7, "mean_bond_length_angstrom": 2.559, "formation_energy_ev_per_atom": -0.039, "static_dielectric_constant": 29.983, "refractive_index": 3.752, "tauc_gap_ev": 0.756, "bulk_modulus_gpa": 16.349, "shear_modulus_gpa": 8.105, "electronic_dielectric_constant": 12.391, "hse06_gap_between_levels_at_gamma_ev": 0.667, "failures": [], "structure_from_the_learned_potential": {"cubic_cell_side_angstrom": 14.697, "positions_angstrom": {"Ge": [[5.568, 7.143, 1.531], [2.628, 1.034, 9.287], [5.303, 0.98, 0.124], [0.479, 4.641, 6.432], [14.495, 3.79, 13.671], [10.091, 6.488, 8.909], [10.489, 3.342, 12.601], [9.892, 13.723, 2.49], [12.992, 5.793, 11.352], [9.88, 7.81, 2.722], [11.37, 12.699, 10.659], [13.274, 9.128, 1.673], [13.486, 8.764, 9.256], [13.428, 2.311, 3.598], [8.263, 5.865, 14.296], [0.391, 1.172, 5.698], [1.364, 1.177, 0.969], [1.724, 8.226, 3.845], [4.562, 6.661, 5.258], [1.767, 6.615, 11.616], [11.075, 14.603, 5.927], [6.924, 0.657, 3.369], [9.582, 7.672, 5.844], [4.146, 3.029, 6.58], [8.693, 3.78, 10.93], [13.83, 12.121, 8.16], [0.19, 13.141, 10.26], [11.811, 3.835, 6.24], [5.145, 7.579, 12.255], [12.249, 1.095, 0.518], [3.355, 3.771, 14.01], [6.53, 12.149, 1.322], [0.173, 9.872, 13.802], [1.058, 11.755, 2.278]], "Se": [[10.452, 4.951, 14.347], [8.689, 0.949, 1.829], [5.155, 1.905, 2.322], [3.542, 6.496, 3.083], [13.324, 12.573, 11.982], [12.526, 9.934, 14.263], [12.199, 13.912, 1.989], [3.053, 0.881, 13.94], [9.681, 4.12, 8.787], [5.998, 8.603, 5.216], [13.652, 10.916, 3.201], [13.96, 6.309, 13.413], [9.589, 13.153, 4.775], [6.736, 4.813, 1.054], [6.389, 13.68, 14.171], [12.174, 7.224, 2.534], [11.115, 1.904, 4.606], [14.323, 0.631, 14.119], [12.523, 3.449, 11.336], [12.293, 3.185, 1.547], [11.555, 0.233, 9.786], [13.465, 4.657, 4.49], [9.033, 6.055, 4.138], [1.865, 3.887, 12.043]], "Te": [[2.519, 7.412, 6.625], [10.396, 0.872, 13.417], [6.521, 11.948, 7.013], [4.829, 10.225, 0.794], [6.053, 4.586, 5.744], [0.495, 10.054, 7.471], [2.25, 3.259, 4.851], [0.519, 0.947, 10.76], [1.388, 3.759, 1.385], [9.665, 0.332, 8.096], [4.274, 14.228, 10.642], [9.671, 9.802, 4.367], [11.865, 7.066, 7.069], [0.895, 8.141, 1.014], [7.402, 6.071, 11.77], [8.694, 8.306, 0.434], [9.107, 11.574, 1.233], [11.458, 11.121, 8.601], [5.831, 12.993, 3.653], [10.959, 7.399, 11.18], [1.616, 14.275, 3.022], [7.646, 1.64, 5.669], [7.96, 7.638, 7.899], [1.459, 12.013, 14.415], [9.5, 11.843, 12.229], [2.467, 11.931, 10.817], [6.017, 9.995, 12.927], [2.239, 14.337, 7.135], [5.104, 0.603, 6.513], [7.243, 1.65, 10.836], [3.663, 6.8, 14.221], [8.551, 10.12, 10.276], [0.037, 6.134, 9.448], [4.546, 9.875, 6.933], [3.984, 7.314, 9.993], [6.5, 12.08, 9.717], [0.751, 9.43, 11.319], [3.34, 3.515, 9.0], [6.361, 2.886, 13.279], [2.931, 10.661, 3.764], [13.44, 13.455, 5.917], [13.784, 2.577, 7.676]]}}, "structure_relaxed_by_dft": {"cubic_cell_side_angstrom": 14.707, "positions_angstrom": {"Ge": [[5.798, 7.126, 1.696], [2.668, 1.079, 9.367], [5.175, 0.919, 0.1], [0.447, 4.599, 6.444], [14.666, 3.728, 13.544], [10.188, 6.549, 8.875], [10.444, 3.399, 12.525], [9.778, 13.753, 2.523], [13.054, 5.729, 11.333], [9.947, 7.867, 2.637], [11.359, 12.628, 10.695], [13.363, 9.157, 1.6], [13.511, 8.728, 9.165], [13.398, 2.259, 3.555], [8.375, 5.845, 14.383], [0.379, 1.112, 5.677], [1.248, 1.176, 1.002], [1.795, 8.218, 3.858], [4.608, 6.662, 5.332], [1.853, 6.55, 11.716], [10.998, 14.635, 5.967], [6.831, 0.709, 3.37], [9.785, 7.701, 5.741], [4.154, 3.021, 6.526], [8.576, 3.771, 10.882], [13.733, 12.116, 8.146], [0.143, 13.207, 10.202], [11.785, 3.799, 6.249], [5.207, 7.58, 12.314], [12.11, 1.165, 0.537], [3.479, 3.795, 14.226], [6.383, 12.151, 1.458], [0.246, 9.933, 13.708], [1.092, 11.788, 2.173]], "Se": [[10.6, 5.063, 14.21], [8.565, 0.931, 1.775], [5.04, 1.912, 2.281], [3.652, 6.484, 3.125], [13.336, 12.62, 11.984], [12.607, 9.981, 14.2], [12.044, 13.898, 1.891], [2.931, 0.856, 13.951], [9.602, 4.198, 8.761], [6.102, 8.591, 5.22], [13.696, 10.951, 3.14], [13.974, 6.17, 13.454], [9.452, 13.222, 4.803], [6.941, 4.782, 1.192], [6.271, 13.599, 14.233], [12.238, 7.247, 2.429], [11.07, 1.889, 4.606], [14.181, 0.507, 14.246], [12.445, 3.411, 11.22], [12.12, 3.211, 1.646], [11.507, 0.141, 9.799], [13.449, 4.616, 4.485], [9.088, 6.113, 4.043], [2.174, 3.951, 12.12]], "Te": [[2.454, 7.433, 6.521], [10.309, 0.941, 13.396], [6.7, 11.935, 7.11], [4.722, 10.161, 0.99], [6.124, 4.597, 5.804], [0.485, 10.124, 7.376], [2.227, 3.268, 4.829], [0.491, 0.998, 10.76], [1.18, 3.782, 1.385], [9.572, 0.25, 8.139], [4.34, 14.317, 10.72], [9.803, 9.87, 4.279], [12.04, 6.996, 7.036], [0.982, 8.211, 0.914], [7.536, 6.155, 11.884], [8.754, 8.339, 0.345], [8.96, 11.576, 1.315], [11.404, 10.965, 8.681], [5.681, 13.075, 3.758], [11.115, 7.476, 11.131], [1.623, 14.275, 3.033], [7.627, 1.668, 5.66], [8.133, 7.775, 7.776], [1.564, 12.085, 14.29], [9.55, 11.769, 12.352], [2.394, 11.953, 10.883], [5.667, 10.061, 12.98], [2.25, 14.366, 7.232], [5.114, 0.578, 6.552], [6.9, 1.748, 10.74], [3.9, 6.696, 14.371], [8.614, 10.05, 10.423], [0.197, 6.063, 9.506], [4.675, 9.999, 6.858], [4.05, 7.249, 10.082], [6.608, 12.022, 9.818], [0.773, 9.49, 11.216], [3.411, 3.556, 8.961], [6.267, 2.847, 13.298], [2.975, 10.69, 3.738], [13.308, 13.406, 5.887], [13.731, 2.512, 7.686]]}}, "run_times": ["melt and quench on a learned NEP in LAMMPS, and an anneal on PET-MAD-S 1.6, 6 runs (100 atoms): 987 to 1,031 s each on 4 vCPUs (AMD EPYC).", "r²SCAN+rVV10 relaxation in VASP, 6 runs (100 atoms): 349 to 2,141 s each on 16 vCPUs (AMD EPYC, Intel Xeon).", "r²SCAN response to a field in VASP, 4 runs (100 atoms): 1,348 to 3,605 s each on 16 vCPUs (AMD EPYC, Intel Xeon).", "r²SCAN+rVV10 force constants in VASP, 4 runs (100 atoms): 563 to 855 s each on 16 vCPUs (AMD EPYC, Intel Xeon).", "r²SCAN+rVV10 elastic constants in VASP, 6 runs (100 atoms): 891 to 2,191 s each on 16 vCPUs (AMD EPYC, Intel Xeon).", "HSE06 levels in VASP, 4 runs (100 atoms): 228 to 300 s each on 16 vCPUs (AMD EPYC).", "r²SCAN optical spectrum in VASP, 4 runs (100 atoms): 337 to 842 s each on 16 vCPUs (AMD EPYC, Intel Xeon)."]}